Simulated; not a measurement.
{"material": "amorphous SiO₂/largely crystalline HfO₂ with an oxide layer of 75% Dy and 25% Zr", "family": "dipole layers between amorphous silica and largely crystalline hafnia", "design": {"dopant": "Dy", "codopant": "Zr", "share": 25}, "added_cations_1e14_per_cm2": {"Dy": 5.44, "Zr": 1.81}, "method": "Learned potentials made this structure. NEP89 quenched the two films, and PET-MAD relaxed them, and then, with every mass set to 25 u, melted the middle of the stack at 5000 K, held it at 3200 K for 4.5 ps, cooled it to 1400 K in 9 ps and then to 100 K, and relaxed it. r²SCAN in our DFT code at 500 eV (PAW, Γ point, dipole correction) then relaxed it for up to 12 steps, towards 0.12 eV/Å. Atoms tagged 0 stayed where the potentials put them, and those tagged 2 moved as one body. The undoped stacks' and crystalline oxides' values were calculated beforehand in our DFT code, with the same PAW files. A threshold shift is the vacuum step of a blank, which is the same stack with a layer of HfO₂, less this stack's. The learned potential is poor for open 4f shells, so it melted Y in place of Dy, and only the DFT relaxation tells the two apart. There Dy is trivalent, with its 4f electrons held in the core, so their levels are left out of the gap.", "check_against_measurements": "This method missed its check: for six elements, differences between mean shifts were 0.32 V off, where 0.25 was allowed and predicting no change gives 0.44. That supports a large change's direction, and not its size. The other quantities are unchecked. Measured with Dy alone, in other stacks: about −0.25 V from a 1 nm cap, of which an unknown share reached the interface (Van Elshocht et al., Journal of Vacuum Science and Technology B 27, 209, 2009). No measured shift was compared for Zr.", "limits": "There is no silicon channel, gate metal or fixed charge, and the layer was put at the interface by hand. The potentials have no explicit long-range electrostatics. PET-MAD's energies favour large dipoles more than r²SCAN's do, so it probably exaggerates differences between layers. The slab's free faces can set its gap. The melt's height is fixed by an assumed volume for each oxide, which the added thickness mostly repeats.", "note": "This is one small glass. Its step scatters from glass to glass by 0.6 to 1.2 V, depending on the layer, so only the mean of many is a prediction. A state's shares are as our DFT code divides it among the atoms, and another division would give other shares.", "caution": "Some of these results are doubtful; see the notes after them.", "zero_of_the_shifts": "The blank only adds HfO₂ to HfO₂, which should shift nothing, yet its vacuum step lies 0.26 ± 0.05 V from that of the stack with no layer, for an unknown cause. So the zero of these shifts is unsure by about that much, and those from the blank were mostly more negative than the measured ones.", "threshold_shift_of_all_cells_V": {"mean": -0.361, "standard_error": 0.074, "cells": 127, "mean_from_the_stack_with_no_layer": -0.1}, "r2SCAN": {"vacuum_step_hafnia_less_silica_eV": -2.058, "slab_gap_eV": 3.816, "highest_filled_state_shares": {"O": 0.95, "Si": 0.03, "Hf": 0.0, "Dy": 0.01, "Zr": 0.0}, "lowest_empty_state_shares": {"O": 0.4, "Si": 0.0, "Hf": 0.59, "Dy": 0.0, "Zr": 0.0}, "threshold_shift_V": 0.059, "largest_force_left_eV_per_angstrom": 1.099, "dopants": {"Dy": {"effective_coordination_number": 4.87, "oxygen_bond_angstrom": 2.228, "share_of_its_oxygens_on_Si": 0.47, "share_of_its_oxygens_on_Hf": 0.53}, "Zr": {"effective_coordination_number": 4.49, "oxygen_bond_angstrom": 2.047, "share_of_its_oxygens_on_Si": 0.22, "share_of_its_oxygens_on_Hf": 0.44}}, "Si_O_Si_bridges": 41, "oxygens_on_one_Si": 14, "O_O_bonds": 0}, "HSE06_on_that_structure": {"vacuum_step_hafnia_less_silica_eV": -2.165, "slab_gap_eV": 4.917}, "structure_from_the_learned_potentials": {"cell_angstrom": [10.5, 10.5, 29.0], "elements": "O O O O Si O O Si O O O Si O O Si O O Si O O O O O O O O O O Si O Si O Si O O Si O Si O O O O Si O Si O O Si O O Si Si Si O O Si O O O O O Si Si O Si Si O Si Si Si O O O O O O O O O O O Hf Hf O Hf Hf O O O O O O O O O O O O O Hf O Hf O Hf O O O Hf O O O O Hf O O O O O Hf O Hf O Hf Hf Hf Hf Hf Hf Hf Hf O O O Hf Hf O O Hf O O O Hf O Hf O O O Dy O Zr O Dy Zr O O O Dy O O O Dy Dy O O Dy", "tags": "101111010100111100110011010010011000100010010101010101110000000101001001112111112221212111222121222222121211122211112212112111112122122222221112111111111111111111111", "positions_angstrom": [[1.134, 2.156, 9.633], [8.316, 8.392, 5.396], [3.286, 4.118, 16.129], [1.538, 0.578, 12.252], [0.625, 1.682, 13.037], [8.114, 5.553, 14.274], [6.318, 6.711, 5.218], [4.16, 5.352, 15.473], [1.421, 1.264, 5.472], [4.127, 1.378, 10.076], [6.534, 1.057, 5.897], [5.37, 5.598, 5.91], [4.806, 9.292, 10.288], [3.306, 4.379, 11.918], [7.966, 0.095, 10.641], [9.332, 0.993, 10.413], [9.181, 1.003, 5.538], [1.27, 0.757, 8.769], [7.744, 0.083, 12.25], [8.062, 2.796, 12.384], [0.269, 9.429, 5.673], [5.67, 9.144, 5.705], [8.22, 9.031, 15.086], [3.352, 7.42, 9.168], [2.613, 5.385, 7.513], [5.89, 5.045, 12.315], [7.86, 4.992, 8.074], [8.038, 2.604, 7.255], [4.36, 5.497, 12.381], [3.978, 0.631, 5.673], [2.709, 4.539, 6.129], [9.016, 5.793, 10.296], [3.772, 8.081, 10.618], [3.137, 3.019, 6.426], [5.168, 0.045, 7.97], [8.206, 8.943, 8.297], [1.121, 10.05, 9.834], [0.126, 0.5, 6.055], [1.202, 4.577, 5.536], [2.591, 0.856, 7.842], [0.236, 3.388, 16.458], [9.595, 8.329, 7.718], [6.825, 8.054, 5.979], [4.245, 4.891, 9.327], [2.78, 1.459, 6.341], [4.321, 6.944, 11.604], [8.992, 4.563, 5.734], [7.302, 5.417, 15.634], [10.44, 6.802, 5.744], [3.841, 5.786, 13.956], [10.389, 5.257, 6.217], [1.241, 9.672, 11.451], [3.793, 6.082, 8.353], [0.075, 8.987, 12.363], [9.389, 3.449, 9.578], [8.108, 1.41, 13.179], [3.939, 5.173, 5.241], [8.042, 10.459, 7.731], [7.034, 8.044, 7.608], [0.086, 0.824, 7.668], [4.993, 6.322, 7.31], [9.786, 8.22, 6.103], [7.77, 4.099, 6.724], [8.201, 9.133, 9.913], [9.235, 4.966, 8.944], [5.13, 0.246, 9.595], [6.305, 4.276, 6.066], [5.329, 0.082, 6.347], [10.162, 2.378, 10.429], [7.97, 1.132, 6.62], [10.423, 5.112, 7.852], [2.512, 8.687, 11.458], [7.23, 6.783, 16.538], [2.108, 7.152, 19.851], [5.907, 7.129, 23.728], [10.084, 7.071, 20.096], [4.833, 5.357, 18.253], [7.37, 3.796, 19.409], [4.848, 3.598, 20.165], [2.187, 5.387, 18.12], [8.669, 1.878, 21.966], [1.949, 8.875, 23.354], [4.536, 0.126, 22.255], [2.483, 8.759, 17.816], [9.783, 3.628, 22.255], [6.17, 5.365, 19.741], [5.948, 5.372, 21.772], [0.239, 2.809, 11.898], [5.676, 0.231, 16.763], [10.101, 3.539, 19.847], [8.349, 7.124, 23.78], [3.097, 0.126, 23.779], [3.42, 5.376, 21.967], [10.362, 1.486, 17.973], [0.656, 7.128, 23.726], [5.722, 4.828, 15.532], [5.907, 3.625, 23.73], [0.699, 8.874, 21.769], [3.097, 3.625, 23.782], [1.949, 5.375, 23.354], [8.348, 0.125, 23.778], [7.201, 8.874, 23.355], [2.217, 0.105, 19.616], [1.95, 1.873, 23.354], [10.078, 5.423, 17.929], [0.698, 5.376, 21.768], [10.159, 0.163, 20.176], [1.082, 8.91, 19.605], [4.797, 7.186, 20.146], [3.42, 1.877, 21.966], [8.671, 8.875, 21.965], [8.669, 5.377, 21.964], [0.83, 5.412, 19.67], [4.917, 0.157, 19.912], [2.139, 3.624, 19.932], [4.982, 8.664, 18.033], [8.348, 3.627, 23.782], [5.947, 1.868, 21.772], [3.917, 0.171, 17.964], [0.697, 1.867, 21.77], [3.52, 3.716, 18.435], [7.427, 0.216, 19.996], [7.2, 1.874, 23.356], [6.226, 8.907, 19.65], [1.296, 1.499, 16.148], [3.588, 7.091, 18.429], [1.117, 1.819, 19.662], [9.252, 3.414, 17.891], [4.534, 3.627, 22.258], [6.311, 1.976, 19.649], [3.097, 7.125, 23.78], [5.948, 8.873, 21.772], [7.868, 4.137, 16.554], [9.786, 0.126, 22.253], [7.2, 5.375, 23.356], [3.42, 8.876, 21.965], [0.657, 3.628, 23.724], [4.535, 7.128, 22.255], [5.907, 0.127, 23.728], [0.656, 0.126, 23.726], [10.178, 9.02, 18.176], [8.88, 0.102, 18.585], [7.279, 7.04, 19.624], [9.786, 7.126, 22.253], [1.423, 2.248, 14.304], [3.497, 6.652, 16.292], [7.242, 1.44, 14.53], [1.171, 5.336, 16.154], [0.69, 7.435, 15.171], [10.027, 8.968, 14.351], [6.639, 0.726, 9.997], [3.233, 3.278, 10.176], [6.395, 8.939, 16.06], [3.018, 0.374, 16.167], [7.569, 9.126, 18.024], [0.654, 10.19, 15.452], [7.941, 4.929, 12.127], [4.829, 8.654, 15.039], [9.707, 1.026, 13.575], [7.8, 1.784, 17.913], [2.682, 8.711, 15.535], [6.354, 2.284, 16.196], [2.395, 2.029, 17.941], [4.966, 2.199, 18.084], [8.836, 7.268, 18.134]]}, "structure_after_r2SCAN": {"cell_angstrom": [10.5, 10.5, 29.0], "elements": "O O O O Si O O Si O O O Si O O Si O O Si O O O O O O O O O O Si O Si O Si O O Si O Si O O O O Si O Si O O Si O O Si Si Si O O Si O O O O O Si Si O Si Si O Si Si Si O O O O O O O O O O O Hf Hf O Hf Hf O O O O O O O O O O O O O Hf O Hf O Hf O O O Hf O O O O Hf O O O O O Hf O Hf O Hf Hf Hf Hf Hf Hf Hf Hf O O O Hf Hf O O Hf O O O Hf O Hf O O O Dy O Zr O Dy Zr O O O Dy O O O Dy Dy O O Dy", "tags": "101111010100111100110011010010011000100010010101010101110000000101001001112111112221212111222121222222121211122211112212112111112122122222221112111111111111111111111", "positions_angstrom": [[1.158, 2.184, 9.583], [8.316, 8.392, 5.396], [4.04, 4.539, 15.968], [1.786, 0.682, 12.073], [0.901, 1.772, 12.903], [8.731, 5.916, 13.959], [6.318, 6.711, 5.218], [4.888, 5.755, 15.26], [1.421, 1.264, 5.472], [4.213, 1.4, 10.078], [6.534, 1.057, 5.897], [5.37, 5.598, 5.91], [5.015, 9.299, 10.223], [3.552, 4.398, 11.957], [8.047, 0.099, 10.628], [9.405, 1.011, 10.392], [9.181, 1.003, 5.538], [1.27, 0.757, 8.769], [7.948, 0.055, 12.245], [8.184, 2.776, 12.891], [0.269, 9.429, 5.673], [5.67, 9.144, 5.705], [9.154, 9.018, 15.262], [3.404, 7.46, 9.129], [2.613, 5.385, 7.513], [6.174, 5.017, 12.183], [7.86, 4.992, 8.074], [8.038, 2.604, 7.255], [4.661, 5.523, 12.238], [3.978, 0.631, 5.673], [2.709, 4.539, 6.129], [9.09, 5.838, 10.261], [3.975, 8.101, 10.524], [3.137, 3.019, 6.426], [5.168, 0.045, 7.97], [8.206, 8.943, 8.297], [1.219, 10.021, 9.778], [0.126, 0.5, 6.055], [1.202, 4.577, 5.536], [2.591, 0.856, 7.842], [1.067, 3.876, 16.155], [9.595, 8.329, 7.718], [6.825, 8.054, 5.979], [4.241, 4.898, 9.338], [2.78, 1.459, 6.341], [4.586, 6.937, 11.424], [8.992, 4.563, 5.734], [7.992, 5.77, 15.35], [10.44, 6.802, 5.744], [4.275, 5.999, 13.795], [10.389, 5.257, 6.217], [1.495, 9.716, 11.359], [3.793, 6.082, 8.353], [0.34, 9.033, 12.238], [9.325, 3.471, 9.656], [8.432, 1.234, 13.274], [3.939, 5.173, 5.241], [8.042, 10.459, 7.731], [7.034, 8.044, 7.608], [0.086, 0.824, 7.668], [4.993, 6.322, 7.31], [9.786, 8.22, 6.103], [7.77, 4.099, 6.724], [8.238, 9.146, 9.907], [9.235, 4.966, 8.944], [5.229, 0.286, 9.579], [6.305, 4.276, 6.066], [5.329, 0.082, 6.347], [10.216, 2.392, 10.369], [7.97, 1.132, 6.62], [10.423, 5.112, 7.852], [2.795, 8.778, 11.424], [7.946, 7.009, 16.368], [2.951, 7.684, 19.533], [6.795, 7.677, 23.375], [10.934, 7.636, 19.724], [5.634, 5.889, 17.952], [8.232, 4.35, 19.009], [5.72, 4.144, 19.839], [2.979, 5.935, 17.812], [9.557, 2.426, 21.613], [2.837, 9.423, 23.002], [5.424, 0.674, 21.902], [3.332, 9.336, 17.526], [10.671, 4.176, 21.902], [7.053, 5.928, 19.365], [6.836, 5.92, 21.419], [0.286, 2.859, 11.823], [6.331, 0.779, 16.734], [10.929, 4.053, 19.506], [9.237, 7.672, 23.428], [3.985, 0.673, 23.426], [4.308, 5.924, 21.614], [11.176, 1.989, 17.634], [1.544, 7.676, 23.374], [6.422, 5.185, 15.212], [6.795, 4.173, 23.377], [1.587, 9.422, 21.417], [3.985, 4.173, 23.43], [2.837, 5.923, 23.002], [9.236, 0.673, 23.426], [8.089, 9.422, 23.003], [3.013, 0.61, 19.369], [2.838, 2.421, 23.002], [10.839, 5.922, 17.569], [1.586, 5.924, 21.415], [10.981, 0.707, 19.839], [1.875, 9.403, 19.274], [5.665, 7.716, 19.815], [4.308, 2.425, 21.613], [9.559, 9.423, 21.613], [9.557, 5.924, 21.612], [1.611, 5.958, 19.312], [5.727, 0.726, 19.571], [2.949, 4.158, 19.611], [5.822, 9.102, 17.694], [9.236, 4.175, 23.429], [6.835, 2.415, 21.42], [4.55, 0.661, 17.744], [1.585, 2.415, 21.418], [4.345, 4.249, 18.142], [8.251, 0.747, 19.677], [8.088, 2.422, 23.004], [7.056, 9.428, 19.289], [2.048, 1.928, 15.88], [4.43, 7.603, 18.126], [1.934, 2.351, 19.341], [10.045, 3.927, 17.544], [5.422, 4.175, 21.906], [7.137, 2.51, 19.276], [3.985, 7.673, 23.427], [6.836, 9.421, 21.419], [8.631, 4.432, 16.113], [10.674, 0.674, 21.9], [8.088, 5.923, 23.004], [4.308, 9.424, 21.612], [1.545, 4.175, 23.371], [5.423, 7.675, 21.903], [6.795, 0.675, 23.375], [1.544, 0.674, 23.374], [10.994, 9.562, 17.827], [9.688, 0.615, 18.267], [8.152, 7.597, 19.232], [10.674, 7.674, 21.9], [1.79, 2.518, 13.989], [4.332, 7.128, 16.004], [7.749, 0.966, 14.703], [2.009, 5.798, 15.834], [1.554, 7.839, 14.998], [10.777, 9.265, 14.284], [6.727, 0.787, 10.027], [3.283, 3.288, 10.228], [7.117, 9.651, 15.777], [3.798, 0.9, 15.835], [8.353, 9.689, 17.694], [1.439, 10.603, 15.25], [8.234, 4.886, 12.105], [5.584, 9.227, 14.758], [10.083, 0.963, 13.506], [8.6, 2.271, 17.576], [3.477, 9.222, 15.26], [7.074, 2.672, 15.911], [3.261, 2.47, 17.693], [5.845, 2.89, 17.724], [9.618, 7.826, 17.592]]}, "notes_on_the_results": {"known_limit": "Where our DFT code holds a lanthanide's 4f shell in the core, it uses pslibrary's PAW files with an added f projector. That projector was set by agreement with VASP, so a repeat in VASP isn't wholly independent. "}, "run_times": ["melt and quench of 2 cells with the learned potential PET-MAD, 64 runs (165 atoms): 3,005 to 5,240 s each on 4 vCPUs (AMD EPYC).", "r²SCAN relaxation in our DFT code, 128 runs (165 atoms): 149 to 958 s each on 16 vCPUs (AMD EPYC, Intel Xeon).", "HSE06 single point in our DFT code, 4 runs (165 atoms): 611 to 1,019 s each on 16 vCPUs (AMD EPYC, Intel Xeon)."]}